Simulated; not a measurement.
{"formula": "BiSeAt", "space_group": "P3m1", "property": "refractive index and optical absorption", "method": {"name": "r²SCAN+rVV10 by independent particles, moved to HSE06's gap, without excitons, local fields, phonons or spin–orbit coupling", "program": "dft", "known_error": "In our test on PbTe, whose gap spin–orbit coupling nearly closes, this method falsely made it a solar cell of 28% efficiency."}, "notes": ["Local fields would lower the index and the absorption most for light polarised perpendicular to its layers. In our tests on four layered semiconductors, that index less the one within the layers was 0.2 to 0.6 too high, so a large birefringence may be half the real one, and a small one many times too small or of the wrong sign.", "The onsets share the error of HSE06's gap. In our tests on 56 compounds of Tl, Pb or Bi, HSE06 without spin–orbit coupling missed the measured gap by 0.5 eV on average, and was usually too wide.", "Coordinates of k are in the reciprocal axes of the conventional cell.", "The remaining notes are on the crystal's structure and ground state.", "Nearly all the compounds of At from which the hull is built are copies of like elements' compounds, so a missing competing phase is likelier than usual.", "Spin–orbit coupling, left out unless a result names it, is strong in At. In our r²SCAN tests it raised four astatides' formation energies by 0.2 eV per At atom, lowered KAtF₄'s by as much, and narrowed the astatides' gaps by up to 0.9 eV.", "The ground state's two gaps alone don't show whether spin–orbit coupling has inverted the bands.", "Without spin–orbit coupling, the gap in r²SCAN+rVV10 of a compound of Pb, Bi or Po can be far wider than the real one, as it is in PbTe and Bi₂Te₃.", "With spin–orbit coupling a gap in r²SCAN+rVV10 is usually too narrow, unless the bands are inverted, so it needn't be nearer the real one than the gap without."], "caution": "Some of these results are doubtful; see the notes after them.", "structure": {"cell": {"a": 4.251, "c": 6.806}, "sites": [["Bi", "1a", 0, 0, 0], ["Se", "1b", "1/3", "2/3", 0.2174], ["At", "1c", "2/3", "1/3", 0.6736]], "relaxed_in": "r²SCAN+rVV10", "starting_structure": "a guess, made by putting other elements into another crystal's structure, with its cell estimated from like compounds, by learned potentials and a fit to DFT's volumes"}, "values": {"refractive_index_at_long_wavelengths": 3.41, "electronic_permittivity": 11.6, "refractive_index_at_589_nm": 4.56, "refractive_index_at_589_nm_by_polarisation": {"across c": 4.79, "along c": 4.05}, "birefringence_at_long_wavelengths": 0.205, "birefringence_at_589_nm": 0.747, "abbe_number": null, "onset_of_direct_absorption_at_1_per_μm_eV": 1.93, "onset_above_band_gap_eV": 0.15, "onset_of_direct_absorption_at_10_per_μm_eV": 2.02, "direct_absorption_at_589_nm_per_μm": 13, "efficiency_of_an_ideal_solar_cell_0.5_μm_thick_by_direct_absorption_percent": 22.1}, "ground_state": {"method": "r²SCAN+rVV10", "program": "dft", "energy_above_hull_meV_per_atom": 0, "magnetic_order": "none"}, "notes_on_the_results": {"notes": ["Spin–orbit coupling takes much of HSE06's gap, so this spectrum, which lacks it, may be far from the real one.", "Every transition is moved up by 0.22 eV, which makes the least direct gap 1.93 eV, as in HSE06. The band gap in HSE06 is 1.78 eV, and without phonons nothing is absorbed between the two.", "The transition across r²SCAN+rVV10's least direct gap, at a point near k = (0.04, 0, 0.49), is allowed: its Kane energy 2|p|²/m is 1.97 eV, as a mean over polarisations (1.9 across c and 2.0 along c).", "Up to 9 eV, the mean ε₂, smoothed by 0.1 eV, has peaks of 19 at 3.0 eV and 5.2 at 8.5 eV.", "Light of 589 nm lies above the direct gap, so the index there is the real part of a complex one, which we haven't tested and which can change fast with the wavelength. The mean index rises by 0.2747 from 656 to 486 nm, for an Abbe number of 13.0, which doesn't count, since the crystal absorbs at or near those wavelengths.", "Sunlight (AM1.5G) offers 20.1 mA/cm² above the band gap of 1.78 eV, of which a film 500 nm thick on a mirror, with no reflection at its front, absorbs 16.2 by direct transitions. With only the radiative loss of a perfect absorber with that gap, a film's efficiency would be 22.1%.", "Spin–orbit coupling, which is left out, narrows the least direct gap by 1.55 eV, and may move the onsets by as much. A solar cell's efficiency could be far from this one.", "Spin–orbit coupling may invert these bands, which would make this spectrum's edge false."]}, "run_times": {"this_property": ["HSE06 single point with band energies (3 atoms, 108 k-points, bands at 4 k-points): 27 s on 16 vCPUs (Intel Xeon).", "r²SCAN+rVV10 single point with independent-particle optics, 2 runs (3 atoms, 196 k-points): 24 s (1 k-point for the optics, 7 empty bands) and 3.7 min (19 empty bands, k·p interpolation between the k-points) on 4 vCPUs (Intel Xeon).", "Together these used 24 vCPU-minutes."]}}